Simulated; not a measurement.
{"step": "Ru(dmpd)2* → Ru(dmpd)* + dmpd*", "covered_by": "O*, 12 in the cell, or 7.5 a nm²", "abbreviations": {"dmpd": "2,4-dimethylpentadienyl, C7H11"}, "face": "Ru(0001)", "about": "Part of a network of reactions for the thermal atomic layer deposition of Ru on itself. The slab was cut from the crystal at rev-vdW-DF2's lattice (a = 2.711, c = 4.276 Å), and is 6.4 Å thick, with its lowest 50% of atoms held. In rev-vdW-DF2's tests of this slab with Cl, CO and an adatom, a finer k-mesh than the energies' moved an energy of adsorption by up to 0.01 eV (0.5%), a wider cell (where the site was the same) by 0.01 eV (0.6%), and more held layers by 0.07 eV (3.3%), where the percentages are of those energies' mean size.", "method": "Plane-wave PAW DFT in our DFT code. rev-vdW-DF2 made the structures and vibrations, from starts that learned potentials proposed, and r²SCAN+rVV10, optB88-vdW and RPBE are single points on those structures. optB88-vdW is close kin to rev-vdW-DF2, so their agreement shows little. RPBE has no dispersion, so it binds large fragments too weakly, to the slab and to each other. A star marks what is adsorbed. Energies are electronic, with no zero-point energy unless they say so. PET-MAD ran with D3 dispersion. The slab is Ru100, with its lowest 50 atoms held, in a cell of 1.59 nm² by 27.5 Å, with a dipole correction. Its k-mesh is 2×2 shifted for structures and 3×3 shifted for energies, which are extrapolated from a Gaussian smearing of 0.2 eV. Each energy had a search for lower electronic states. rev-vdW-DF2's also tested for a magnet, and the other methods have spin only where it found one. In a bond or a structure the slab's atoms are marked (s) and the layer's (l), and z is from the slab's highest atom under the layer alone. Atoms count as bonded within 1.22 times the sum of their covalent radii plus 0.1 Å, and hollows of different stacking aren't told apart. Wavenumbers are with the slab held still, so by the reduced mass the stretch of a bond to one of its atoms is too low, by up to about half where that atom is much the lighter. The layer is held still too, so the stretch of a heavy atom's bond to one of its light atoms can be several times too low. The layer's copies are spectators, and whatever the equation names is added to them. Every structure has that same count, which stay whole on the slab but are arranged anew, and its energy is taken against the layer alone, as its own search arranged it, which needn't be the lowest way. What is added can squeeze the spectators into the rest of a small cell, which can cost more than on a wide face at this coverage. Only a metal atom that is added, bare or in a complex, may bond to spectators, and not if one of its ligands is their like. Any other bond to one counts as another species, and so as another step. Whether such a layer would form, or last at a process's temperature, isn't tested here. Each reactant and product is at its lowest found, in a cell of its own with the whole layer. But Ru(dmpd)2* was sought by landing the free molecule, so a lower form may lie behind a barrier. A path may pass through such a form, and the values still count from the given one.", "the_layer_alone_in_rev-vdW-DF2": {"copies_by_their_bonds": {"O to 3 Ru": 12}}, "search": "The learned potential PET-MAD began 32 scans, tried tops in 80 further arrangements of the spectators, and refined the lowest. A further search put DFT's top on the clean face among the spectators. Another search began from a low pose of Ru(dmpd)2* that DFT had relaxed, and DFT also tried pulling that apart. DFT tried only the lowest few paths, and a lower one may exist. Moves between sites, of the spectators too, are taken to be faster than the step.", "known_errors": ["Against 15 barriers of small molecules on Ru, Rh, Ir and NiAl, derived from measurements (three are those of functionals that match molecular beams, one of them RPBE), the mean absolute error was 0.41 eV (46% of the mean size) in rev-vdW-DF2, 0.50 (55%) in r²SCAN+rVV10, 0.35 (39%) in optB88-vdW and 0.16 (18%) in RPBE. On average rev-vdW-DF2 put the 7 from the gas 0.56 eV (77%) too low, the 5 splittings on the surface 0.29 eV (31%) too low and the 3 recombinations 0.28 eV (22%) too high. In rev-vdW-DF2, 29 differences between them of over 0.2 eV (0.87 on average) were 58% off, and 86% had the right sign. So rev-vdW-DF2 missed our pass mark (0.2 eV and 25%, with differences under 50% off and 85% right in sign). RPBE met it. Trends between faces are barely tested. No measured case had a halogen, a precursor or a large ligand, or was on Mo or a silicide.", "In all 26 whole reactions that were checked against tabulated enthalpies (of metal halides, carbonyls and RuO₄), all four methods put the way from the gaseous precursor to the film too far uphill, by a mean 1.6 to 1.9 eV a molecule (47% to 57% of the mean size). Their spread doesn't show this error, and how it's shared among the steps is unknown.", "That check is of clean faces. Among spectators only two values were checked, water's binding among O on Ru and CO's barrier to burning among O on Rh (with 0.44 of a layer, against the measured 0.5), and the mean absolute error was 0.18 eV (20% of the mean size) in rev-vdW-DF2, 0.33 (37%) in r²SCAN+rVV10, 0.18 (21%) in optB88-vdW and 0.27 (30%) in RPBE. These are too few for a pass.", "A lower arrangement may exist. A fragment that is no step's reactant has seldom had such a start.", "Of 161 random states and tops on covered faces, a search twice as long from another seed found one lower by over 0.1 eV for 29 (18%), by 1.12 eV at most, and only a higher one for 25. It found one for 1 of the 2 that had none.", "In 14 random cases with no spin in the narrower cells, VASP's r²SCAN+rVV10 gave the saddles' heights over their two ends within 0.008 eV of this program's on average (1.0% of their mean size), and 0.04 eV at worst."], "outcome": "The top is a saddle that was converged on DFT's forces, with a negative curvature along its mode. DFT relaxations from its two sides gave the structures before and after it. Those could stop at 0.05 eV/Å, so either may be a shelf and no true minimum. It's the highest point of a path of several stages, not all of which DFT followed. The saddle's mode hardly changes the reacting Ru–C distance, so it's mainly another motion, such as a turn, a slide or an approach to the slab.", "top_above_the_reactants_eV": {"covered": {"rev-vdW-DF2": 0.82, "r²SCAN+rVV10": 0.68, "optB88-vdW": 0.99, "RPBE": 2.01, "range": "1.33 eV, 118% of their mean size (0.31 eV without RPBE)"}}, "top_above_the_free_molecule_eV": {"covered": {"rev-vdW-DF2": -0.29, "r²SCAN+rVV10": -0.76, "optB88-vdW": -0.33, "RPBE": 2.78, "range": "3.54 eV, 340% of their mean size (0.47 eV without RPBE)", "signs": "differ, but only by RPBE's"}}, "rates": {"about": "By transition-state theory, at kT/h over the highest in free energy of the top and the two sides, with no tunnelling, diffusion or count of equivalent paths. Where two fragments meet, a constant is per site, and is to be multiplied by both coverages. The adsorbate's atoms vibrate harmonically on a rigid slab, with imaginary modes and those under 50 cm⁻¹ raised to that, which understates the entropy of what is loosely bound. They leave out the layer's own vibrations and the entropy of its arrangements. The products apart have no energy here, so no rise to them is counted.", "°C": [200, 300, 400], "forward": {"rev-vdW-DF2_zero_point_change_to_the_top_eV": -0.19, "rev-vdW-DF2_prefactor_over_the_top_at_300_°C_per_s": "8.1e+12", "log10_rate_constant_per_s": {"rev-vdW-DF2": [6.1, 7.4, 8.3], "r²SCAN+rVV10": [7.6, 8.6, 9.3], "optB88-vdW": [4.3, 5.9, 7.0], "RPBE": [-6.6, -3.1, -0.7], "range": [14.2, 11.7, 10.0], "range_without_RPBE": [3.3, 2.7, 2.3]}}, "from_the_gas": {"about": "Of an ideal gas that is trapped at every collision, and then either leaves or takes this step, on 15 sites a nm². It assumes a free way to where the path begins, which may be a ready hole in the layer, so the real chance may be orders of magnitude lower.", "collisions_per_site_and_s_at_10_Pa": [4700.0, 4300.0, 4000.0], "log10_chance_per_collision_if_the_way_in_is_free": {"rev-vdW-DF2": [-1.1, -1.8, -2.2], "r²SCAN+rVV10": [0.0, 0.0, 0.0], "optB88-vdW": [-0.8, -1.5, -1.9], "RPBE": [-33.8, -28.8, -25.2], "range": [33.8, 28.8, 25.2], "range_without_RPBE": [1.1, 1.8, 2.2]}}}, "in_rev-vdW-DF2": {"apart": {"Ru(dmpd)2*": "C to 1 Ru"}, "along_the_path": {"before": {"eV_against_the_top_on_the_structures_mesh": -0.12, "parting_Ru1–C13_Å": 2.2, "bonded": "C to 1 Ru (×4); H to 1 Ru (×2)"}, "top": {"eV_against_the_top_on_the_structures_mesh": 0.0, "parting_Ru1–C13_Å": 2.23, "bonded": "Ru to 1 Ru; C to 1 Ru (×4); H to 1 Ru"}, "after": {"eV_against_the_top_on_the_structures_mesh": -1.59, "parting_Ru1–C13_Å": 3.41, "bonded": "Ru to 2 Ru; C to 1 Ru (×3); H to 1 Ru; Ru to a spectator's O"}}, "at_the_top": {"bonds_to_the_slab_Å": {"Ru1–Ru(s)": [3.09], "C2–Ru(s)": [2.18], "C10–Ru(s)": [2.24], "C12–Ru(s)": [2.51], "C13–Ru(s)": [2.4], "H15–Ru(s)": [1.99]}, "own_bonds_Å": {"Ru1–H3": 1.87, "C2–C5": 1.42, "C5–C6": 1.51, "C5–C10": 1.44, "C10–C12": 1.46, "Ru1–C13": 2.23, "C12–C13": 1.42, "Ru1–H15": 1.88, "C13–H15": 1.21, "C12–C16": 1.51, "Ru1–C20": 2.13, "Ru1–C23": 2.17, "C20–C23": 1.46, "C23–C24": 1.5, "Ru1–C28": 2.14, "C23–C28": 1.42, "Ru1–C30": 2.16, "C28–C30": 1.47, "Ru1–C31": 2.2, "C30–C31": 1.41, "C30–C34": 1.5}, "bader_charge_e": 0.45, "bader_charges_e": {"Ru1": 0.73, "C2": -0.17, "C5": -0.04, "C6": -0.02, "C10": -0.11, "C12": -0.06, "C13": -0.25, "C16": -0.02, "C20": -0.13, "C23": -0.06, "C24": 0.04, "C28": -0.11, "C30": -0.05, "C31": -0.12, "C34": 0.04}, "work_function_eV": {"the_layer_alone": 6.06, "with_it": 4.17}, "wavenumbers_cm-1": "98i 38 45 68 74 78 100 111 124 144 151 161 173 183 193 224 239 264 275 284 295 310 316 339 373 388 411 418 428 434 457 467 521 570 573 580 601 709 740 753 774 795 811 844 846 854 868 893 903 937 943 955 958 964 968 975 982 993 1001 1006 1011 1033 1094 1152 1176 1181 1277 1284 1314 1319 1335 1342 1354 1357 1365 1368 1375 1385 1413 1416 1424 1425 1429 1434 1435 1447 1450 1457 1473 1781 2676 2698 2894 2922 2932 2939 2940 2993 2997 3003 3006 3009 3026 3037 3038 3044 3048 3062 3093 3098 3119", "to_the_nearest_spectators_Å": ["H14–O(l) 2.21", "H4–O(l) 2.28", "Ru1–O(l) 2.41"]}}, "notes": ["The clean face's top is no saddle.", "The two faces' tops are bound in unlike ways, so their difference includes a change of path.", "In RPBE the reactant lies above the free molecule at this structure, so barriers and rates from that state mean little there."], "doubts": ["The barrier to getting through the layer from the gas has no estimate here, and may be what limits this step."], "run_times": ["a search for a fragment's layers with the learned potential PET-MAD (137 atoms): 3,325 s on 16 vCPUs (AMD EPYC).", "anneals by molecular dynamics, and relaxations with a learned potential, and not DFT (112 atoms): 113 s on one shared H100.", "relaxations with a learned potential, and not DFT (112 atoms): 1 s on one shared H100.", "rev-vdW-DF2 relaxation of a slab in our DFT code, 4 runs (112 atoms): 83 to 99 s each on 16 vCPUs (AMD EPYC).", "rev-vdW-DF2 single point on a slab in our DFT code, with a search for lower electronic states, 3 runs (112 atoms): 66 to 700 s each on 16 vCPUs (AMD EPYC).", "a search for a fragment's poses with the learned potential PET-MAD (137 atoms): 585 s on 16 vCPUs (AMD EPYC).", "a search for a step's saddles with the learned potential PET-MAD, 4 runs (137 to 149 atoms): 1,250 to 6,837 s each on 16 vCPUs (AMD EPYC, Intel Xeon).", "a search for a fragment's poses among spectators with the learned potential PET-MAD (149 atoms): 467 s on 16 vCPUs (AMD EPYC).", "rev-vdW-DF2 search for a saddle and its ends in our DFT code, with the learned potential PET-MAD choosing the steps, 4 runs (149 atoms): 4,235 to 13,291 s each on 16 vCPUs (Intel Xeon).", "r²SCAN+rVV10 single point on a slab in our DFT code, with a search for lower electronic states, 2 runs (112 to 149 atoms): 411 to 588 s each on 16 vCPUs (AMD EPYC, Intel Xeon).", "optB88-vdW single point on a slab in our DFT code, with a search for lower electronic states, 2 runs (112 to 149 atoms): 93 to 243 s each on 16 vCPUs (AMD EPYC).", "RPBE single point on a slab in our DFT code, with a search for lower electronic states, 2 runs (112 to 149 atoms): 111 to 151 s each on 16 vCPUs (AMD EPYC, Intel Xeon).", "rev-vdW-DF2 relaxation of a held top in our DFT code, with the learned potential PET-MAD choosing the steps (149 atoms): 367 s on 16 vCPUs (AMD EPYC).", "a run of our DFT code that needed more memory (149 atoms): 514 s on 16 vCPUs (Intel Xeon).", "rev-vdW-DF2 single point on a slab in our DFT code, with a search for lower electronic states (149 atoms): 2,199 s on 32 vCPUs (Intel Xeon).", "rev-vdW-DF2 force constants of an adsorbate by finite differences in our DFT code, 7 runs (149 atoms): 1,500 to 2,983 s each on 16 vCPUs (AMD EPYC, Intel Xeon)."]}